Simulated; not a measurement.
{"material": "amorphous SiO₂/largely crystalline HfO₂ with an oxide layer of 50% Rb and 50% Zr", "family": "dipole layers between amorphous silica and largely crystalline hafnia", "design": {"dopant": "Rb", "codopant": "Zr", "share": 50}, "added_cations_1e14_per_cm2": {"Rb": 3.63, "Zr": 3.63}, "method": "Learned potentials made this structure. NEP89 quenched the two films, and PET-MAD relaxed them, and then, with every mass set to 25 u, melted the middle of the stack at 5000 K, held it at 3200 K for 4.5 ps, cooled it to 1400 K in 9 ps and then to 100 K, and relaxed it. r²SCAN at 500 eV (PAW, Γ point, dipole correction) then relaxed it for up to 12 steps, towards 0.12 eV/Å. Atoms tagged 0 stayed where the potentials put them, and those tagged 2 moved as one body. The undoped stacks' and crystalline oxides' values were calculated beforehand in the DFT code, with the same PAW files. A threshold shift is the vacuum step of a blank, which is the same stack with a layer of HfO₂, less this stack's.", "check_against_measurements": "This method missed its check: for six elements, differences between mean shifts were 0.32 V off, where 0.25 was allowed and predicting no change gives 0.44. That supports a large change's direction, and not its size. The other quantities are unchecked. No measured shift was compared for Rb. No measured shift was compared for Zr.", "limits": "There is no silicon channel, gate metal or fixed charge, and the layer was put at the interface by hand. The potentials have no explicit long-range electrostatics. PET-MAD's energies favour large dipoles more than r²SCAN's do, so it probably exaggerates differences between layers. The slab's free faces can set its gap. The melt's height is fixed by an assumed volume for each oxide, which the added thickness mostly repeats.", "note": "This is one small glass. Its step scatters from glass to glass by 0.6 to 1.2 V, depending on the layer, so only the mean of many is a prediction. A state's shares are as the DFT code divides it among the atoms, and another division would give other shares.", "zero_of_the_shifts": "The blank only adds HfO₂ to HfO₂, which should shift nothing, yet its vacuum step lies 0.26 ± 0.05 V from that of the stack with no layer, for an unknown cause. So the zero of these shifts is unsure by about that much, and those from the blank were mostly more negative than the measured ones.", "threshold_shift_of_all_cells_V": {"mean": -1.13, "standard_error": 0.084, "cells": 127, "mean_from_the_stack_with_no_layer": -0.869}, "r2SCAN": {"vacuum_step_hafnia_less_silica_eV": -0.241, "slab_gap_eV": 3.235, "highest_filled_state_shares": {"Si": 0.0, "O": 0.95, "Hf": 0.04, "Zr": 0.01, "Rb": 0.0}, "lowest_empty_state_shares": {"Si": 0.03, "O": 0.37, "Hf": 0.0, "Zr": 0.58, "Rb": 0.01}, "threshold_shift_V": -1.624, "largest_force_left_eV_per_angstrom": 0.112, "dopants": {"Rb": {"effective_coordination_number": 5.56, "oxygen_bond_angstrom": 2.962, "share_of_its_oxygens_on_Si": 0.6, "share_of_its_oxygens_on_Hf": 0.48}, "Zr": {"effective_coordination_number": 4.59, "oxygen_bond_angstrom": 2.019, "share_of_its_oxygens_on_Si": 0.41, "share_of_its_oxygens_on_Hf": 0.59}}, "Si_O_Si_bridges": 43, "oxygens_on_one_Si": 10, "O_O_bonds": 0}, "structure_from_the_learned_potentials": {"cell_angstrom": [10.5, 10.5, 29.0], "elements": "Si O O O O Si O Si O O O O O O O O Si O O O O Si Si O Si Si Si Si O O O O O O O O O Si O O O Si Si O O O Si O Si Si Si Si O O Si O O O O O O O Si Si O O Si Si O Si O O O O O O O Hf O O O O O O Hf Hf Hf Hf Hf Hf Hf O O Hf Hf Hf Hf Hf Hf Hf Hf Hf Hf O O O O O Hf O O O Hf O O Hf O O O O O O O O O O O O O Hf O O Hf O O O O O Hf O O O O O O O O Zr O Rb Zr Zr O Rb Rb O O Rb O O Zr O", "tags": "000001100110010111111111100010001000000110111110011101001001010011111110221112121112121112222121111112212212211121221112221222122211222211122112111111111111111111", "positions_angstrom": [[9.438, 1.567, 7.234], [3.667, 6.087, 7.394], [10.252, 8.343, 5.614], [7.912, 2.169, 7.387], [0.241, 3.894, 8.515], [10.096, 6.543, 11.803], [1.881, 0.856, 19.62], [0.986, 3.529, 7.142], [6.335, 0.138, 7.149], [7.099, 5.043, 10.942], [5.85, 0.186, 11.006], [3.45, 8.221, 8.917], [4.907, 9.695, 5.257], [1.321, 3.519, 12.094], [9.073, 8.654, 8.113], [3.432, 4.862, 12.004], [1.844, 4.976, 11.618], [7.601, 2.392, 11.584], [1.567, 5.375, 10.053], [3.699, 2.973, 13.855], [1.099, 6.225, 12.454], [6.54, 6.545, 10.59], [7.238, 3.876, 12.107], [10.276, 4.362, 14.916], [10.495, 5.148, 9.495], [6.342, 1.71, 7.504], [2.511, 9.424, 8.327], [1.383, 8.343, 5.817], [0.566, 1.207, 11.151], [2.467, 2.821, 7.264], [5.47, 8.047, 7.197], [5.261, 2.635, 6.688], [8.914, 6.953, 12.8], [9.355, 0.16, 6.454], [1.267, 4.969, 6.468], [10.402, 2.577, 6.378], [9.43, 6.233, 8.854], [3.481, 10.419, 5.669], [10.253, 1.352, 8.628], [1.307, 9.867, 9.435], [5.336, 6.537, 9.488], [2.72, 5.62, 6.147], [3.007, 1.645, 14.542], [9.808, 5.106, 11.021], [5.826, 1.861, 9.051], [6.264, 7.245, 12.063], [4.279, 3.476, 12.41], [7.583, 8.795, 5.868], [6.082, 9.27, 6.333], [4.812, 1.18, 10.153], [7.509, 7.804, 13.034], [9.116, 7.708, 9.402], [2.229, 6.995, 5.383], [9.153, 10.256, 10.294], [9.071, 9.065, 6.525], [2.196, 9.582, 5.098], [1.939, 1.187, 13.352], [1.453, 8.596, 7.423], [3.56, 4.339, 5.481], [7.626, 7.605, 10.008], [3.37, 10.364, 7.309], [10.182, 7.747, 10.679], [4.518, 7.212, 8.206], [3.714, 2.834, 6.168], [5.764, 3.963, 12.822], [8.223, 4.087, 13.397], [0.842, 2.03, 12.484], [9.269, 3.233, 14.363], [4.339, 2.401, 11.222], [0.112, 0.362, 9.84], [3.582, 0.322, 9.727], [3.457, 1.497, 5.238], [0.185, 9.866, 21.875], [3.689, 2.092, 22.083], [8.721, 0.631, 19.376], [0.877, 3.851, 17.859], [5.357, 0.673, 20.107], [7.188, 0.62, 23.464], [7.346, 8.368, 18.432], [7.184, 9.865, 21.877], [3.78, 3.283, 18.226], [3.482, 6.25, 18.568], [1.922, 3.74, 20.228], [5.436, 7.026, 23.895], [7.314, 4.668, 19.587], [3.687, 0.618, 23.462], [8.458, 1.358, 17.386], [7.096, 9.953, 19.75], [1.973, 7.685, 18.051], [1.936, 8.457, 22.359], [8.937, 3.21, 22.379], [8.934, 4.584, 23.848], [1.937, 1.77, 23.899], [9.19, 7.27, 18.829], [5.436, 8.456, 22.359], [0.094, 10.231, 19.614], [1.911, 2.142, 17.898], [5.401, 2.02, 18.625], [5.376, 7.23, 18.725], [3.788, 4.634, 19.771], [3.528, 10.126, 19.84], [7.185, 5.876, 23.474], [3.686, 5.877, 23.473], [5.479, 5.83, 20.145], [8.935, 7.025, 23.894], [5.435, 9.831, 23.826], [2.195, 1.977, 15.892], [1.934, 4.584, 23.848], [5.437, 3.208, 22.38], [1.52, 6.453, 16.496], [5.484, 3.37, 20.188], [5.478, 8.621, 20.25], [0.186, 5.876, 23.472], [0.597, 6.4, 19.005], [3.684, 4.616, 21.894], [0.187, 0.62, 23.462], [8.388, 10.15, 16.228], [3.786, 0.77, 17.9], [9.111, 4.947, 18.143], [0.185, 4.618, 21.893], [5.436, 4.584, 23.848], [7.186, 4.618, 21.893], [0.058, 1.152, 17.784], [0.186, 2.094, 22.084], [8.939, 9.829, 23.827], [1.935, 7.026, 23.893], [4.053, 0.448, 14.819], [3.686, 7.34, 22.078], [0.185, 7.339, 22.076], [8.936, 8.455, 22.36], [8.751, 6.011, 20.285], [8.943, 3.384, 20.266], [1.938, 3.208, 22.379], [8.937, 1.768, 23.901], [7.186, 7.339, 22.076], [7.188, 2.094, 22.085], [5.486, 8.24, 16.547], [7.134, 2.949, 18.105], [0.001, 4.552, 19.76], [5.439, 1.769, 23.902], [1.937, 9.831, 23.828], [6.706, 5.904, 18.009], [9.017, 8.784, 20.258], [3.681, 9.865, 21.874], [1.942, 8.776, 20.177], [9.129, 7.122, 16.693], [7.092, 7.511, 14.539], [4.154, 9.76, 16.527], [7.798, 9.387, 12.8], [6.548, 4.553, 15.734], [7.699, 0.388, 11.486], [10.463, 5.304, 16.669], [9.998, 2.106, 13.399], [3.319, 9.064, 11.68], [3.485, 6.404, 14.707], [2.503, 8.826, 16.274], [6.568, 0.442, 17.87], [0.331, 9.915, 15.189], [0.186, 8.827, 18.21], [8.573, 2.48, 15.61], [7.562, 8.381, 16.328], [3.792, 8.751, 18.4]]}, "structure_after_r2SCAN": {"cell_angstrom": [10.5, 10.5, 29.0], "elements": "Si O O O O Si O Si O O O O O O O O Si O O O O Si Si O Si Si Si Si O O O O O O O O O Si O O O Si Si O O O Si O Si Si Si Si O O Si O O O O O O O Si Si O O Si Si O Si O O O O O O O Hf O O O O O O Hf Hf Hf Hf Hf Hf Hf O O Hf Hf Hf Hf Hf Hf Hf Hf Hf Hf O O O O O Hf O O O Hf O O Hf O O O O O O O O O O O O O Hf O O Hf O O O O O Hf O O O O O O O O Zr O Rb Zr Zr O Rb Rb O O Rb O O Zr O", "tags": "000001100110010111111111100010001000000110111110011101001001010011111110221112121112121112222121111112212212211121221112221222122211222211122112111111111111111111", "positions_angstrom": [[9.438, 1.567, 7.234], [3.667, 6.087, 7.394], [10.252, 8.343, 5.614], [7.912, 2.169, 7.387], [0.241, 3.894, 8.515], [10.075, 6.54, 11.798], [1.619, 1.153, 19.469], [0.986, 3.529, 7.142], [6.335, 0.138, 7.149], [7.108, 5.023, 10.79], [5.794, 0.201, 11.026], [3.45, 8.221, 8.917], [4.907, 9.695, 5.257], [1.339, 3.557, 11.911], [9.073, 8.654, 8.113], [3.447, 4.954, 11.842], [1.853, 5.043, 11.523], [7.594, 2.394, 11.484], [1.55, 5.468, 9.97], [3.596, 3.181, 13.749], [1.096, 6.248, 12.405], [6.54, 6.529, 10.523], [7.216, 3.886, 11.976], [10.194, 4.574, 14.765], [10.488, 5.16, 9.479], [6.342, 1.71, 7.504], [2.511, 9.424, 8.327], [1.383, 8.343, 5.817], [0.462, 1.193, 11.146], [2.467, 2.821, 7.264], [5.47, 8.047, 7.197], [5.261, 2.635, 6.688], [8.894, 6.958, 12.795], [9.355, 0.16, 6.454], [1.267, 4.969, 6.468], [10.402, 2.577, 6.378], [9.43, 6.233, 8.854], [3.481, 10.419, 5.669], [10.253, 1.352, 8.628], [1.288, 9.861, 9.429], [5.324, 6.513, 9.45], [2.72, 5.62, 6.147], [2.906, 1.863, 14.451], [9.808, 5.108, 11.002], [5.813, 1.841, 9.043], [6.267, 7.196, 11.997], [4.24, 3.559, 12.295], [7.583, 8.795, 5.868], [6.082, 9.27, 6.333], [4.775, 1.185, 10.142], [7.47, 7.79, 12.986], [9.104, 7.711, 9.399], [2.229, 6.995, 5.383], [9.107, 10.216, 10.237], [9.071, 9.065, 6.525], [2.196, 9.582, 5.098], [1.909, 1.294, 13.256], [1.453, 8.596, 7.423], [3.56, 4.339, 5.481], [7.597, 7.614, 9.948], [3.37, 10.364, 7.309], [10.148, 7.756, 10.684], [4.518, 7.212, 8.206], [3.714, 2.834, 6.168], [5.745, 3.98, 12.677], [8.185, 4.192, 13.236], [0.803, 2.118, 12.396], [9.222, 3.408, 14.247], [4.269, 2.42, 11.16], [0.075, 0.336, 9.827], [3.56, 0.307, 9.701], [3.457, 1.497, 5.238], [-0.092, 10.17, 21.689], [3.412, 2.396, 21.898], [8.446, 0.896, 19.187], [0.621, 4.129, 17.672], [5.101, 0.975, 19.95], [6.911, 0.923, 23.278], [7.077, 8.59, 18.267], [6.907, 10.169, 21.691], [3.52, 3.566, 18.04], [3.21, 6.516, 18.372], [1.657, 4.012, 20.031], [5.159, 7.33, 23.709], [7.049, 4.933, 19.387], [3.41, 0.922, 23.277], [8.197, 1.587, 17.224], [6.816, 10.217, 19.574], [1.713, 7.984, 17.881], [1.659, 8.761, 22.174], [8.66, 3.514, 22.194], [8.658, 4.888, 23.663], [1.66, 2.073, 23.713], [8.96, 7.57, 18.682], [5.16, 8.76, 22.174], [-0.158, 10.524, 19.446], [1.654, 2.421, 17.752], [5.135, 2.292, 18.45], [5.105, 7.476, 18.568], [3.518, 4.911, 19.585], [3.272, 10.417, 19.671], [6.908, 6.18, 23.288], [3.409, 6.18, 23.288], [5.2, 6.127, 19.992], [8.658, 7.329, 23.709], [5.158, 10.134, 23.641], [2.03, 2.239, 15.741], [1.657, 4.888, 23.662], [5.16, 3.512, 22.194], [1.231, 6.773, 16.328], [5.222, 3.667, 19.986], [5.211, 8.919, 20.066], [-0.091, 6.179, 23.287], [0.339, 6.667, 18.817], [3.407, 4.92, 21.709], [-0.09, 0.923, 23.277], [8.103, 10.388, 16.057], [3.512, 1.042, 17.768], [8.832, 5.208, 17.958], [-0.092, 4.921, 21.707], [5.159, 4.888, 23.662], [6.91, 4.922, 21.708], [-0.192, 1.422, 17.618], [-0.09, 2.398, 21.898], [8.662, 10.133, 23.642], [1.658, 7.329, 23.707], [4.011, 0.733, 14.749], [3.409, 7.644, 21.892], [-0.092, 7.643, 21.89], [8.66, 8.759, 22.174], [8.473, 6.29, 20.091], [8.67, 3.662, 20.07], [1.661, 3.512, 22.194], [8.66, 2.072, 23.716], [6.909, 7.643, 21.891], [6.911, 2.398, 21.899], [5.227, 8.458, 16.335], [6.878, 3.172, 17.896], [-0.271, 4.824, 19.574], [5.162, 2.072, 23.716], [1.66, 10.135, 23.642], [6.367, 6.112, 17.798], [8.754, 9.082, 20.074], [3.404, 10.168, 21.689], [1.667, 9.078, 19.984], [8.892, 7.397, 16.555], [6.96, 7.536, 14.462], [3.954, 10.012, 16.412], [7.766, 9.375, 12.737], [6.463, 4.75, 15.538], [7.668, 0.391, 11.443], [10.207, 5.589, 16.506], [9.989, 2.266, 13.336], [3.306, 9.126, 11.761], [3.365, 6.365, 14.872], [2.287, 9.123, 16.108], [6.264, 0.662, 17.698], [0.076, 10.169, 15.085], [-0.058, 9.124, 18.034], [8.46, 2.692, 15.466], [7.3, 8.604, 16.184], [3.552, 9.015, 18.248]]}, "run_times": ["melt and quench of 2 cells with the learned potential PET-MAD, 64 runs (162 atoms): 2,123 to 4,220 s each on 4 vCPUs (AMD EPYC, Intel Xeon).", "r²SCAN relaxation, 127 runs (162 atoms): 100 to 1,238 s each on 16 vCPUs (AMD EPYC, Intel Xeon).", "HSE06 single point, 4 runs (162 atoms): 411 to 592 s each on 16 vCPUs (AMD EPYC)."]}